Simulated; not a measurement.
{"formula": "Ba2GeO2Te2", "space_group": "P2_1/m", "property": "spin–orbit splittings at the band edges", "method": {"name": "r²SCAN with spin–orbit coupling", "program": "dft", "known_error": "In our tests on 11 semiconductors with no atom heavier than tellurium, r²SCAN's split-off energies were typically 5% under the measured ones (in Carrier and Wei, arXiv:cond-mat/0403409), while its gaps are usually too narrow, and its spin splittings have had only one test against measurement (Sakano et al., arXiv:1205.3005)."}, "notes": ["The bands, and so the gap, were made self-consistent with spin–orbit coupling, with no atom moved.", "The crystal has an inversion, which with time reversal keeps every level twofold, so no band's spins are split.", "Coordinates of k are in the reciprocal axes of the conventional cell.", "The remaining notes are on the crystal's structure and ground state.", "Without spin–orbit coupling, a narrow gap in r²SCAN+rVV10 of a compound of Sb, Te, Hg or Tl can be too wide as well as too narrow.", "With spin–orbit coupling a gap in r²SCAN+rVV10 is usually too narrow, so it needn't be nearer the real one than the gap without."], "values": {"r²SCAN_gap_without_the_coupling_eV": 1.21, "r²SCAN_gap_with_the_coupling_eV": 1.1, "valence_top_at": "Γ", "conduction_bottom_at": "zone-boundary point k = (0.5, 0, 0)", "valence_spin_splitting_meV": 0, "valence_spin_splitting_coefficient_α_eV_Å": 0, "conduction_spin_splitting_meV": 0, "conduction_spin_splitting_coefficient_α_eV_Å": 0}, "structure": {"cell": {"a": 7.107, "b": 6.452, "c": 8.261, "beta": 106.4}, "sites": [["Ba", "2e", 0.1547, 0.25, 0.0544], ["Ba", "2e", 0.1742, 0.25, 0.54], ["Ge", "2e", 0.7784, 0.25, 0.6922], ["O", "4f", 0.0577, 0.5331, 0.2697], ["Te", "2e", 0.6113, 0.25, 0.3763], ["Te", "2e", 0.6178, 0.25, 0.9305]], "relaxed_in": "r²SCAN+rVV10", "starting_structure": "a calculated one from the Open Quantum Materials Database"}, "ground_state": {"method": "r²SCAN+rVV10", "program": "dft", "energy_above_hull_meV_per_atom": 82, "magnetic_order": "none"}, "notes_on_the_results": {"notes": ["Without the coupling, neither edge is a threefold level that lies clear of the other bands, so no split-off energy is given."]}, "run_times": {"this_property": ["r²SCAN single point (14 atoms, 24 k-points): 14 s on 4 vCPUs (AMD EPYC).", "r²SCAN single point (14 atoms, 120 k-points): 11 s on 16 vCPUs (AMD EPYC).", "r²SCAN single point with band energies (14 atoms, 24 k-points, bands at 85 k-points): 16 s on 16 vCPUs (AMD EPYC).", "r²SCAN single point with band energies, 2 runs (14 atoms, 24 k-points): 18 s (bands at 9 k-points) and 27 s (bands at 29 k-points) on 4 vCPUs (AMD EPYC).", "r²SCAN+SOC single point with band energies (14 atoms, 24 k-points, with a search for the band edges over many further k-points): 22 s on 16 vCPUs (AMD EPYC).", "Together these used 17 vCPU-minutes."]}}